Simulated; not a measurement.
{"formula": "Rb2PaTe3O12", "space_group": "R-3m", "property": "Bader charges", "method": {"name": "r²SCAN, with Bader's analysis of the density", "program": "our DFT code", "known_error": "In our tests on over 100 crystals, our DFT code's and VASP's mean charges of an element differed by 0.01 e in the median, and by about 0.3 e at most, in perchlorates, where our DFT code's match a calculation with all the electrons."}, "notes": ["A Bader charge is not an oxidation state: in a salt it's usually smaller, and in an alloy it also counts how the atoms share the space.", "Our own script averages the atoms' charges, and gives any maximum of the density on a bond between two like atoms of a non-metal or metalloid to those atoms.", "Electrons between the atoms, as in an electride, count as an atom's unless the density has a maximum there.", "The values leave out spin–orbit coupling.", "The remaining notes are on the crystal's structure and ground state.", "Few compounds of Pa have been made, so a missing competing phase is likelier than usual."], "caution": "The crystal's structure or ground state is in some doubt; see the notes after the results.", "structure": {"cell": {"a": 7.357, "c": 19.043}, "sites": [["Rb", "6c", 0, 0, 0.3873], ["Pa", "3a", 0, 0, 0], ["Te", "9d", 0.5, 0, 0.5], ["O", "18h", 0.1306, 0.8694, 0.183], ["O", "18h", 0.1376, 0.8624, 0.9332]], "relaxed_in": "r²SCAN", "starting_structure": "a calculated one from the Alexandria database"}, "values": {"mean_charges_e": {"Rb": 0.92, "Pa": 3.0, "Te": 3.32, "O": -1.23}, "mean_basin_volumes_Å3": {"Rb": 30.2, "Pa": 15.8, "Te": 9.1, "O": 16.0}}, "ground_state": {"method": "r²SCAN", "program": "our DFT code", "energy_above_hull_meV_per_atom": 0, "magnetic_order": "none"}, "notes_on_the_results": {"notes": ["The remaining notes are on the crystal's structure and ground state.", "The ground state's Fermi level lies about 0.7 eV above a gap of about 1.8 eV, with 1 electron between them for every 18 atoms.", "By the formula's charges, its Te has a partly filled s shell, so in the real crystal those ions may split into two valences and open a gap. In our tests BaBiO₃, SrBiO₃ and BiO₂ were metals with one Bi site, but had gaps in lower forms with two."]}, "run_times": {"this_property": ["Our DFT code, r²SCAN single point with Bader charges (18 atoms, 7×7×7 k-mesh): 20 s on 16 vCPUs (Intel Xeon)."]}}